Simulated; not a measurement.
{"formula": "Fe3Ga4", "space_group": "C2/m", "property": "surface energy and work function", "of": {"face": "(1 1 -1)", "termination": "half a plane of Fe, with FeGa at 0.44 Å beneath it as cut"}, "method": {"name": "r²SCAN on a slab", "program": "dft", "known_error": "In our r²SCAN tests on four faces of Fe and Ni, work functions were 0.25 to 1.0 eV too low, and Fe's mean surface energy matched measurement; other magnets' are untested."}, "notes": ["The slab was started in the crystal's magnetic order, and no other was tried at the face.", "The surface stress is rough: in our test on one face of a metal, it went from 0.8 to 1.9 N/m with the mesh and the thickness.", "The moments are sizes, for each element's outermost atoms, however deep those lie. Each is within a sphere whose radius is about 0.4 of its atom's shortest bond, so a change in that bond at the face changes the value by that alone.", "The cut leaves half of one plane on each side, and a face that ends in a whole plane can have very different values.", "The slab is bare and stoichiometric. A learned potential (PET-OMat) chose its cut and starting positions, from which r²SCAN relaxed it. A reconstruction may have been missed, and no other thickness was tried.", "The remaining notes are on the crystal's structure and ground state.", "r²SCAN can give a metal moments that are too large, or that the real one lacks, and can choose the wrong order."], "values": {"surface_energy_J_per_m2": 1.45, "work_function_eV": 4.1, "tensile_surface_stress_averaged_over_directions_N_per_m": 0.8, "outer_atoms_move_out_from_slab_middle_A": {"Fe": -0.15}, "moment_within_spheres_of_topmost_atoms_μB": {"Fe": 2.73}, "their_moment_within_spheres_in_the_crystal_μB": {"Fe": 2.54}}, "structure": {"cell": {"a": 10.076, "b": 7.623, "c": 7.807, "beta": 106.39}, "sites": [["Fe", "2a", 0, 0, 0], ["Fe", "4i", 0.2213, 0, 0.6398], ["Fe", "4i", 0.4914, 0, 0.3056], ["Fe", "8j", 0.136, 0.2018, 0.8474], ["Ga", "4i", 0.0406, 0, 0.3477], ["Ga", "4i", 0.2665, 0, 0.081], ["Ga", "8j", 0.1086, 0.2965, 0.1513], ["Ga", "8j", 0.1467, 0.3159, 0.5466]], "relaxed_in": "r²SCAN", "starting_structure": "a measured one from the Crystallography Open Database", "slab": {"atoms": 84, "thickness_A": 10.3, "surface_cell": {"a": 6.32, "b": 17.74, "gamma": 89.8}}}, "ground_state": {"method": "r²SCAN", "program": "dft", "energy_above_hull_meV_per_atom": 0, "magnetic_order": "antiferromagnetic"}, "notes_on_the_results": {"notes": ["The cut breaks 28.6 Fe–Ga (2.48 to 2.64 Å), 19.6 Ga–Ga (2.59 to 3.12 Å) and 8.9 Fe–Fe (2.57 to 2.90 Å) bonds per nm², for the two new faces together.", "Another cut of this face gives 1.49 J/m², as the mean of its two sides."]}, "run_times": {"this_property": ["The learned potential PET-OMat, first guess at the structure, which DFT may not use (42 atoms): 8 s on 4 vCPUs (Intel Xeon).", "The learned potential PET-OMat, screening and relaxations of candidate slabs, 3 runs (at most 96 atoms): from 66 s (1 face) to 1.7 min (3 faces) on 16 vCPUs (AMD EPYC), summing to 4.1 min.", "r²SCAN relaxation in a fixed cell, 2 runs (spin-polarised, cell with vacuum, 6 steps): 2.4 min (42 atoms, 36 k-points) and 5.8 min (84 atoms, 18 k-points) on 16 vCPUs (AMD EPYC).", "r²SCAN relaxation in a fixed cell, 2 runs (84 atoms, 18 k-points, spin-polarised, cell with vacuum): 4.0 min (7 steps) and 11 min (9 steps) on 32 vCPUs (AMD EPYC).", "r²SCAN single point, 5 runs (spin-polarised): from 2.4 min (42 atoms, 405 k-points) to 5.4 min (84 atoms, 36 k-points, cell with vacuum) on 16 vCPUs (AMD EPYC), summing to 18 min.", "r²SCAN single point, 2 runs (84 atoms, 36 k-points, spin-polarised, cell with vacuum): 5.9 to 6.3 min each on 32 vCPUs (AMD EPYC).", "Together these used 23 vCPU-hours.", "These runs were for 4 cuts of its faces together."]}}